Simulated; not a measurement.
{"formula": "MnRuPtZn", "space_group": "F-43m", "property": "magnetic ground state among collinear orders", "method": {"name": "r²SCAN", "program": "dft", "known_error": "On metals of V to Ni other than oxides and halides in our tests, it told rightly whether a magnet has a net moment or is an antiferromagnet in 82 of 96, made strong magnets' net moments 14% too large on average, and gave moments to 13 of 22 that have no magnetic order. Its competing phases and elements may have used any of our builds. Put on one zero, their energies agreed within 0.13 meV per atom in nine of ten, but about one magnetic run in fifty ended in another state."}, "notes": ["The moments are spins alone, and a site's is that within a sphere whose radius is about 0.4 of its atom's shortest bond.", "The values with spin–orbit coupling rest on a further run, with no atom moved and the spins started along c. All the others leave it out.", "Plain r²SCAN's moments in the antiferromagnetic metals that we tested were about right where the measured ones are large, but 1 to 2 μB too high where those are about 2 μB or less. Plain r²SCAN also gives moments, small or large, to many metals that have no magnetic order."], "caution": "Some of these results are doubtful; see the notes after them.", "values": {"magnetic_order": "antiferromagnetic", "kind_of_order_is_decided_in_this_method": true, "net_moment_μB_per_formula_unit": 0.0, "site_moments_μB": {"Mn": [3.64, -3.64], "Ru": [0.03, -0.03], "Pt": [0.12, -0.12]}, "with_spin_orbit": {"sizes_of_spin_moments_μB": {"Mn": 3.63}}, "without_it_on_the_same_k_points": {"sizes_of_spin_moments_μB": {"Mn": 3.64}}, "list_of_orders": [{"order": "the ground state's order (spins opposed in half of the Mn–Mn pairs at 4.27 Å and all at 6.04 Å)", "energy_meV_per_magnetic_atom": -115}, {"order": "spins opposed in 2/3 of the Mn–Mn pairs at 4.27 Å and 1/3 at 6.04 Å", "energy_meV_per_magnetic_atom": -7.7}, {"order": "parallel spins", "energy_meV_per_magnetic_atom": 0}, {"order": "spins opposed in 2/3 of the Mn–Mn pairs at 4.27 Å and none at 6.04 Å", "energy_meV_per_magnetic_atom": 32}]}, "structure": {"cell": {"a": 6.042}, "sites": [["Mn", "4a", 0, 0, 0], ["Ru", "4c", 0.25, 0.25, 0.25], ["Pt", "4d", 0.75, 0.75, 0.75], ["Zn", "4b", 0.5, 0.5, 0.5]], "relaxed_in": "r²SCAN", "starting_structure": "a calculated one from the Alexandria database"}, "ground_state": {"method": "r²SCAN", "program": "dft", "energy_above_hull_meV_per_atom": 81}, "notes_on_the_results": {"notes": ["By their coarse meshes of k-points, the list's energies can be several meV off.", "Spins are opposed in half of the Mn–Mn pairs at 4.27 Å and in all at 6.04 Å. The spins form alternating (111) layers, 3.5 Å apart.", "This is the lowest state found from five collinear starts. The list's distances and energies, per Mn, are from rougher runs with fewer k-points, on the structure relaxed from parallel spins. With the two compared states relaxed and with the full k-points, this state lies 116 meV per Mn below parallel spins."]}}